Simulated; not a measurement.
{"formula": "AgPd2O3", "space_group": "P-3m1", "property": "effective masses", "method": {"name": "r²SCAN without spin–orbit coupling or phonons, as the bare bands' conductivity masses, averaged over each edge's carriers at 300 K", "program": "The DFT code and BoltzTraP2 26.3.1"}, "notes": ["A carrier's mass is the harmonic mean over directions.", "The distance to the next band is the least at one k-point, among the states within 0.1 eV of the edge.", "Coordinates of k are in the reciprocal axes of the conventional cell.", "The remaining notes are on the crystal's structure and ground state.", "r²SCAN puts Cu's and Ag's filled d levels too high, so such a compound's gap is typically 0.8 to 1.5 eV too narrow, and can close."], "caution": "Some of these results are doubtful; see the notes after them.", "structure": {"cell": {"a": 6.131, "c": 4.912}, "sites": [["Ag", "2d", "1/3", "2/3", 0.4412], ["Pd", "1a", 0, 0, 0], ["Pd", "3e", 0.5, 0, 0], ["O", "6i", 0.17, 0.83, 0.7986]], "relaxed_in": "r²SCAN", "starting_structure": "a calculated one from the Alexandria database"}, "values": {"electron_mass_mₑ": 0.68, "electron_masses_by_direction_mₑ": {"in the ab plane": 0.56, "along c": 1.2}, "electron_density_of_states_mass_mₑ": 1.9, "effective_density_of_conduction_states_at_300_K_per_cm3": 6.4e+19, "conduction_bottom_at": "L", "distance_to_the_next_conduction_band_eV": 0.54, "hole_mass_mₑ": 1.6, "hole_masses_by_direction_mₑ": {"in the ab plane": 1.2, "along c": 3.1}, "hole_density_of_states_mass_mₑ": 4.5, "effective_density_of_valence_states_at_300_K_per_cm3": 2.4e+20, "valence_top_at": "near k = (0, 0, 0.24)", "distance_to_the_next_valence_band_eV": 0.0}, "ground_state": {"method": "r²SCAN", "program": "dft", "energy_above_hull_meV_per_atom": 54, "magnetic_order": "none"}, "notes_on_the_results": {"notes": ["The gap of these bands, 0.21 eV, is well under HSE06's with spin–orbit coupling, 0.96, so their edges may be other states than the real ones, or have other shapes."], "on_the_method": {"known_error": "These bands' gap is far from HSE06's, which our tests don't cover, and a light band's mass can then be off by a factor of two or more."}}, "run_times": {"this_property": ["r²SCAN single point with band energies, 2 runs (12 atoms, 175 k-points): 9 s (bands at 1 k-point) and 13 s (bands at 53 k-points) on 4 vCPUs (AMD EPYC).", "r²SCAN single point with band energies, 5 runs (12 atoms, 175 k-points): from 10 s (bands at 102 k-points) to 12 s (bands at 320 k-points) on 16 vCPUs (AMD EPYC), summing to 57 s.", "BoltzTraP2, band interpolation and Boltzmann transport (12 atoms, 4 bands, 623 irreducible k-points): 45 s on 4 vCPUs (AMD EPYC).", "Together these used 20 vCPU-minutes."]}}